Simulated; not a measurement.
{"formula": "Ca2Rh5B2Sb", "space_group": "P4/mbm", "property": "relaxed structure and formation energy", "method": {"name": "r²SCAN", "program": "dft", "known_error": "On alloys and other crystals with few anions or none in our tests, it missed measured formation enthalpies by 0.05 eV per atom and volumes by 1.5% on average. Its competing phases and elements may have used any of our builds. Put on one zero, their energies agreed within 0.13 meV per atom in nine of ten, but about one magnetic run in fifty ended in another state."}, "notes": ["A learned potential took the relaxation's first steps, and DFT finished it. No distortion of lower symmetry was looked for, except any that an order of spins or orbitals brings, so the crystal may be unstable against one.", "The values with spin–orbit coupling rest on a further run, with no atom moved. All the others leave it out.", "The hull is built from a list of measured and predicted phases of these elements, in the same method. Most of those were relaxed by a learned potential and then loosely by DFT, which in a few left the potential's cell as it was.", "In our tests the cohesive energies of 22 transition metals missed by 0.4 eV per atom on average, and a compound carries its elements' errors in proportion.", "The states at the Fermi level are averaged over about 0.1 eV.", "A label such as Rh1 counts that element's sites, in the structure's order.", "Our list of phases has no other structure of this formula, so none was compared."], "values": {"formation_energy_eV_per_atom": -0.657, "energy_above_hull_meV_per_atom": 35, "cohesive_energy_eV_per_atom": 5.29, "band_gap_eV": 0.0, "states_at_fermi_level_per_eV_per_atom": 0.45, "unenhanced_sommerfeld_coefficient_mJ_per_K2_per_mol_of_atoms": 1.06, "density_g_per_cm3": 8.41, "volume_Å3_per_atom": 14.58, "magnetic_order": "none", "formation_energy_with_spin_orbit_eV_per_atom": -0.652, "band_gap_with_spin_orbit_eV": 0.0, "states_at_fermi_level_with_spin_orbit_per_eV_per_atom": 0.44, "dimensions_of_bonding": 3, "is_polar": false, "nearest_neighbours_Å": {"Rh–B": 2.21, "Rh–Sb": 2.77, "Ca–B": 2.79}, "neighbours": {"Ca": "3 B (1 at 2.79 and 2 at 2.92 Å), 10 Rh (2 at 2.87, 4 at 2.95 and 4 at 3.00 Å) and 2 Ca at 3.11 Å", "Rh1": "4 B at 2.27 Å, 6 Rh (4 at 2.74 and 2 at 3.11 Å) and 4 Ca at 2.87 Å", "Rh2": "2 B at 2.21 Å (90° apart), 4 Rh (1 at 2.74, 1 at 2.79 and 2 at 3.11 Å), 2 Sb at 2.77 Å and 4 Ca (2 at 2.95 and 2 at 3.00 Å)", "B": "6 Rh (4 at 2.21 and 2 at 2.27 Å) and 3 Ca (1 at 2.79 and 2 at 2.92 Å)", "Sb": "8 Rh at 2.77 Å and 2 Sb at 3.11 Å"}, "shortest_distances_of_other_pairs_Å": {"Ca–Sb": 3.57}, "lowest_mixture_of_other_formulas": [{"formula": "CaRh3B2", "space_group": "P6/mmm", "share_of_atoms": 0.6, "formation_energy_eV_per_atom": -0.687, "structure_is_from": "the Materials Project"}, {"formula": "Ca4Rh7Sb6", "space_group": "Im-3m", "share_of_atoms": 0.212, "formation_energy_eV_per_atom": -0.829, "structure_is_from": "Alexandria"}, {"formula": "Ca2Rh3Sb", "space_group": "R-3m", "share_of_atoms": 0.15, "formation_energy_eV_per_atom": -0.69, "structure_is_from": "Alexandria"}, {"formula": "Rh", "share_of_atoms": 0.037}], "energy_above_that_mixture_meV_per_atom": 35}, "structure": {"cell": {"a": 9.676, "c": 3.114}, "sites": [["Ca", "4g", 0.1761, 0.6761, 0], ["Rh", "2c", 0, 0.5, 0.5], ["Rh", "8j", 0.0704, 0.2258, 0.5], ["B", "4g", 0.3797, 0.8797, 0], ["Sb", "2a", 0, 0, 0]], "relaxed_in": "r²SCAN", "before_relaxation": {"source": "a calculated one from the Alexandria database", "space_group": "P4/mbm", "cell": {"a": 9.777, "c": 3.122}, "sites": [["Ca", "4g", 0.1762, 0.6762, 0], ["Rh", "2c", 0, 0.5, 0.5], ["Rh", "8j", 0.0703, 0.2255, 0.5], ["B", "4g", 0.3805, 0.8805, 0], ["Sb", "2a", 0, 0, 0]]}}, "notes_on_the_results": {"notes": ["The formation energy is relative to fcc Ca, fcc Rh, α-rhombohedral B and rhombohedral Sb.", "No lower state came from starting with parallel or opposed spins. The first, coarse run had moments, which died in the relaxation."]}, "run_times": {"relaxation_and_ground_state": ["The learned potential PET-MAD, first guess at the structure, which DFT may not use (20 atoms): 11 s on 4 vCPUs (AMD EPYC).", "r²SCAN single point, 6 runs (20 atoms): from 28 s (32 k-points, spin-polarised) to 70 s (108 k-points, spin-polarised, light settings) on 4 vCPUs (Intel Xeon), summing to 4.7 min.", "r²SCAN single point, 7 runs: from 8 s (40 atoms, 54 k-points, spin-polarised, light settings) to 42 s (20 atoms, 108 k-points, spin-polarised, light settings) on 16 vCPUs, summing to 2.5 min.", "r²SCAN relaxation, 3 runs (20 atoms): from 12 s (288 k-points, 5 steps) to 53 s (126 k-points, spin-polarised, 6 steps) on 16 vCPUs, summing to 82 s.", "r²SCAN single point with band energies (20 atoms, 144 k-points, bands at 108 k-points): 11 s on 16 vCPUs (AMD EPYC).", "r²SCAN single point with density of states (20 atoms, 81 k-points, 648-point k-mesh for the density of states): 20 s on 16 vCPUs (Intel Xeon).", "r²SCAN+SOC single point with density of states (20 atoms, 81 k-points, 648-point k-mesh for the density of states): 69 s on 16 vCPUs (Intel Xeon).", "Together these used 1.8 vCPU-hours."]}}